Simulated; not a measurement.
{"formula": "TiSi2O6", "space_group": "C2/c", "property": "surface energy and band edges", "of": {"face": "(1 1 -1)", "termination": "O, with Si at 0.35 Å beneath it as cut"}, "method": {"name": "r²SCAN on a slab, with HSE06 for the band edges that are marked so", "program": "dft", "known_error": "In our tests on ten faces, ionisation energies were on average 0.4 eV off in HSE06 and 0.8 in r²SCAN, and up to 1.1 and 1.7 too low (MgO), and seven faces' affinities 0.3 and 0.4 eV off on average, and up to 0.9 and 1.2; the surface energy is untested."}, "notes": ["The cut parts groups that share a corner in the crystal, and leaves the bridging O on only one of them. Such a face may bond again in a way that wasn't found, and lie much lower.", "The band edges are the crystal's own, and leave out the face's states in the gap.", "The cut breaks 4.3 Si–O (1.61 Å) and 4.3 Ti–O (2.13 Å) bonds per nm², for the two new faces together.", "The slab is bare and stoichiometric. A learned potential (PET-OMat) chose its cut and starting positions, from which r²SCAN relaxed it, with its middle held. A reconstruction may have been missed.", "The remaining notes are on the crystal's structure and ground state.", "In a wide-gap oxide of Ti, V, Nb, Ta, Mo or W, the gap in r²SCAN is typically 0 to 15% below the measured edge of absorption, by our tests."], "caution": "Some of these results are doubtful; see the notes after them.", "values": {"surface_energy_J_per_m2": 1.08, "ionisation_energy_eV": 8.73, "electron_affinity_eV": 4.85, "ionisation_energy_hse06_eV": 9.57, "electron_affinity_hse06_eV": 4.35, "gap_at_face_eV": 3.46, "filled_surface_states_above_valence_top_eV": 0.42, "tensile_surface_stress_averaged_over_directions_N_per_m": -0.3, "outer_atoms_move_out_from_slab_middle_A": {"O": -0.13}}, "structure": {"cell": {"a": 9.615, "b": 8.729, "c": 5.312, "beta": 109.93}, "sites": [["Ti", "4e", 0, 0.1083, 0.25], ["Si", "8f", 0.2017, 0.4164, 0.2499], ["O", "8f", 0.1166, 0.0697, 0.6332], ["O", "8f", 0.1397, 0.2422, 0.2226], ["O", "8f", 0.1419, 0.4931, 0.9574]], "relaxed_in": "r²SCAN", "starting_structure": "a calculated one from the Materials Project", "slab": {"atoms": 90, "thickness_A": 22.3, "surface_cell": {"a": 6.49, "b": 7.28, "gamma": 95.6}}}, "ground_state": {"method": "r²SCAN", "program": "dft", "energy_above_hull_meV_per_atom": 24, "magnetic_order": "none"}, "notes_on_the_results": {"notes": ["Relaxing forms new Si–O bonds of 1.69 Å in place of severed ones.", "It moves Si atoms by up to 1.1 Å, so the values are of a face that has rearranged, and may no longer end as it was cut."]}, "run_times": {"this_property": ["The learned potential PET-OMat, first guess at the structure, which DFT may not use (18 atoms): 9 s on 4 vCPUs (Intel Xeon).", "The learned potential PET-OMat, screening and relaxations of candidate slabs, 3 runs (at most 128 atoms): from 94 s (1 face) to 24 min (14 faces) on 16 vCPUs (Intel Xeon), summing to 29 min.", "r²SCAN relaxation in a fixed cell, 2 runs (cell with vacuum, 6 steps): 34 s (36 atoms, 12 k-points) and 53 s (54 atoms, 8 k-points) on 4 vCPUs.", "r²SCAN single point, 4 runs: from 7 s (18 atoms, 4×4×4 k-mesh) to 2.2 min (36 atoms, 16 k-points, cell with vacuum) on 4 vCPUs, summing to 4.3 min.", "r²SCAN relaxation in a fixed cell, 6 runs (cell with vacuum): from 17 s (54 atoms, 9 k-points, 6 steps) to 68 s (90 atoms, 8 k-points, 10 steps) on 16 vCPUs, summing to 3.4 min.", "r²SCAN single point, 9 runs (cell with vacuum): from 10 s (54 atoms, 4 k-points) to 48 s (90 atoms, 12 k-points) on 16 vCPUs (Intel Xeon), summing to 4.0 min.", "r²SCAN single point, 3 runs: from 23 s (18 atoms, 72 k-points) to 39 s (54 atoms, 6 k-points, cell with vacuum) on 4 vCPUs (Intel Xeon), summing to 92 s.", "r²SCAN single point with band energies, 4 runs (cell with vacuum): from 37 s (54 atoms, 16 k-points, bands at 29 k-points) to 95 s (90 atoms, 12 k-points, bands at 22 k-points) on 16 vCPUs (Intel Xeon), summing to 4.2 min.", "r²SCAN single point with band energies, 2 runs (18 atoms, bands at 1 k-point): 10 s (30 k-points) and 13 s (36 k-points) on 4 vCPUs (Intel Xeon).", "HSE06 single point with band energies (18 atoms, 30 k-points, bands at 3 k-points): 20 s on 16 vCPUs (AMD EPYC).", "HSE06 single point, 4 runs (cell with vacuum): from 24 s (36 atoms, 6 k-points) to 77 s (54 atoms, 6 k-points) on 16 vCPUs (Intel Xeon), summing to 3.2 min.", "Together these used 12 vCPU-hours.", "These runs were for 4 cuts of its faces together."]}}